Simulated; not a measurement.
{"formula": "Cu12Sb4S13", "space_group": "I-43m", "property": "relaxed structure and ground state", "method": {"name": "SCAN", "program": "VASP 6.6.1", "in_general": "The crystal is relaxed with density functional theory in VASP, a plane-wave PAW code, using SCAN, a meta-GGA functional, with spin. DFT starts from a learned potential's guess (PET-MAD or PET-OMat) where that lies near the starting structure, and from the starting structure too where the guess goes far. A few collinear magnetic orders are tried wherever a moment survives, and the relaxation keeps the starting symmetry unless such an order lowers it. All this is at 0 K, for perfectly ordered crystals, without zero-point energy, spin–orbit coupling, a Hubbard U or long-range dispersion forces. VASP gives the energies, forces and stresses, and our own optimiser moves the atoms and the cell, with the stress corrected for the finite cutoff.", "caveats": ["The ground state's runs didn't search the filling of the open d or f shell, so a state of lower energy, perhaps with a gap, may have been missed."]}, "structure": {"cell": {"a": 10.274}, "sites": [["Cu", "12d", 0.25, 0.5, 0], ["Cu", "12e", 0.2226, 0, 0], ["Sb", "8c", 0.2271, 0.2271, 0.2271], ["S", "2a", 0, 0, 0], ["S", "24g", 0.1163, 0.1163, 0.6347]], "relaxed_in": "SCAN", "starting_structure": "a measured one from the Crystallography Open Database", "before_relaxation": {"space_group": "I-43m", "cell": {"a": 10.329}, "sites": [["Cu", "12d", 0.25, 0.5, 0], ["Cu", "12e", 0.2178, 0, 0], ["Sb", "8c", 0.2313, 0.2313, 0.2313], ["S", "2a", 0, 0, 0], ["S", "24g", 0.116, 0.116, 0.6369]]}}, "values": {"volume_Å3_per_atom": 18.7, "density_g_per_cm3": 5.1, "formation_energy_eV_per_atom": -0.28, "band_gap_eV": 0.0, "magnetic_order": "ferromagnetic", "net_spin_moment_μB_per_formula_unit": 1.97, "largest_atomic_spin_moment_μB": 0.16}, "measured": ["Measured at 295 K: a = 10.329 Å (Pfitzner et al., Acta Crystallographica B, 1997; COD 2101864). The relaxed volume is 1.6% smaller. In the measured cell, the relaxed fractional coordinates put every atom within 0.08 Å of its measured place."], "notes_on_the_results": {"notes": ["Relaxed Cu₁₂Sb₄S₁₃: space group I-43m, 29 atoms in the primitive cell, 18.70 Å³ per atom, 5.10 g/cm³", "Neighbours: Cu1 has 4 S at 2.29 Å [CuS₄ tetrahedron]. Cu2 has 3 S (2 at 2.24 and 1 at 2.29 Å) [distorted CuS₃ trigonal plane]. Sb has 3 S at 2.47 Å [SbS₃ trigonal pyramid]. S1 has 6 Cu at 2.29 Å. S2 has 3 Cu (1 at 2.24 and 2 at 2.29 Å) and 1 Sb at 2.47 Å. The shortest Cu–Cu distance is 3.24 Å and Cu–Sb 3.30 Å.", "Formation energy: −0.280 eV per atom, from fcc Cu (space group Fm-3m), rhombohedral Sb (space group R-3m) and orthorhombic S₈ (space group Fddd).", "Magnetism: ferromagnetic, with a net moment of 1.97 μB per formula unit (μ₀M = 0.042 T). The moments within atomic spheres, whose radii are about 0.4 of each atom's shortest bond and so grow with it, are Cu1 0.16, Cu2 0.04, S2 0.04 μB. DFT often gives a metal weak moments that the real one lacks, so these may not be real.", "This is the lowest state found from 11 collinear starts. On the structure relaxed from parallel spins, rougher runs with fewer k-points give the states these energies in meV per magnetic atom: parallel, 0; no moments, +5.0. With the full k-points, and relaxed only where that promised a gain, the best other state lies 5.9 meV per magnetic atom higher. The atoms that count as magnetic here are half of the Cu.", "Band gap (SCAN): none, so it is a metal. Its Fermi level lies about 0.2 eV below a gap of about 1.2 eV, with 2 holes between them for every 29 atoms. The density of states at the Fermi level, averaged over about 0.1 eV, is 0.59 per eV per atom. Its spin polarisation is 67%, in favour of the minority spin. It is on the verge of being a half-metal, and isn't counted as one: the majority spin has a gap of 1.35 eV, with the Fermi level within 0.05 eV of its lower edge."]}, "run_times": {"this_calculation": ["VASP, SCAN single point, 17 runs: from 7.0 min (29 atoms, 2×2×2 k-mesh, spin-polarised, light settings) to 46 min (58 atoms, 32 k-points, spin-polarised, light settings) on 16 vCPUs, summing to 4.6 h.", "VASP, SCAN single point (29 atoms, 4×4×4 k-mesh, light settings): 18 min on 4 vCPUs (Intel Xeon).", "The learned potential PET-OMat, finite-difference Hessian to precondition DFT's relaxation (29 atoms): 10 s on 4 vCPUs (Intel Xeon).", "VASP, SCAN relaxation (29 atoms, 32 k-points, spin-polarised, 3 steps): 40 min on 16 vCPUs (Intel Xeon).", "VASP, SCAN single point with band energies (29 atoms, 5×5×5 k-mesh, bands at 29 k-points, spin-polarised): 57 min on 16 vCPUs (AMD EPYC).", "Together these used 101 vCPU-hours."]}}